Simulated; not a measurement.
{"formula": "AgGaSe2", "space_group": "I-42d", "property": "relaxed structure and ground state", "method": {"name": "PBEsol", "program": "dft", "in_general": "The crystal is relaxed with density functional theory in a plane-wave PAW code, using PBEsol, a GGA functional, with spin. DFT starts from a learned potential's guess (PET-MAD or PET-OMat) where that lies near the starting structure, and from the starting structure too where the guess goes far. A few collinear magnetic orders are tried wherever a moment survives, and the relaxation keeps the starting symmetry unless such an order lowers it. All this is at 0 K, for perfectly ordered crystals, without zero-point energy, spin–orbit coupling, a Hubbard U or long-range dispersion forces."}, "values": {"volume_Å3_per_atom": 24.29, "density_g_per_cm3": 5.73, "formation_energy_eV_per_atom": -0.412, "band_gap_eV": 0.23, "least_direct_gap_eV": 0.23, "magnetic_order": "none"}, "structure": {"cell": {"a": 5.919, "c": 11.093}, "sites": [["Ag", "4a", 0, 0, 0], ["Ga", "4b", 0, 0, 0.5], ["Se", "8d", 0.2753, 0.25, 0.125]], "relaxed_in": "PBEsol", "starting_structure": "a measured one from the Crystallography Open Database", "before_relaxation": {"space_group": "I-42d", "cell": {"a": 5.973, "c": 10.88}, "sites": [["Ag", "4a", 0, 0, 0], ["Ga", "4b", 0, 0, 0.5], ["Se", "8d", 0.27, 0.25, 0.125]]}}, "measured": ["Measured at an unlisted temperature: a = 5.973 Å and c = 10.880 Å (Hahn et al., Zeitschrift für anorganische und allgemeine Chemie, 1953; COD 1509351). The relaxed volume is 0.1% larger. In the measured cell, the relaxed fractional coordinates put every atom within 0.04 Å of its measured place."], "notes_on_the_results": {"notes": ["Relaxed AgGaSe₂: space group I-42d, 8 atoms in the primitive cell, 24.29 Å³ per atom, 5.73 g/cm³", "Neighbours: Ag has 4 Se at 2.60 Å [AgSe₄ tetrahedron, angles 107 to 116°]. Ga has 4 Se at 2.43 Å [GaSe₄ tetrahedron]. Se has 2 Ga at 2.43 Å and 2 Ag at 2.60 Å.", "Formation energy: −0.412 eV per atom, from fcc Ag (space group Fm-3m), α-Ga (space group Cmce) and trigonal Se (space group P3_121).", "Magnetism: no moments survive from a start with parallel spins.", "Band gap (PBEsol): 0.23 eV, direct, at Γ."]}, "run_times": {"this_calculation": ["PBEsol single point, 5 runs (8 atoms): from 7 s (200 k-points) to 17 s (75 k-points, spin-polarised) on 4 vCPUs (Intel Xeon), summing to 47 s.", "PBEsol relaxation (8 atoms, 5×5×5 k-mesh, 5 steps): 56 s on 4 vCPUs (Intel Xeon).", "PBEsol single point with band energies, 3 runs (8 atoms, 147 k-points): from 10 s (bands at 3 k-points) to 30 s (bands at 70 k-points) on 4 vCPUs, summing to 52 s.", "Together these used 10 vCPU-minutes."]}}